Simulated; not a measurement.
{"formula": "Au", "space_group": "Fm-3m", "property": "relaxed structure and ground state", "method": {"name": "r²SCAN+D3", "program": "dft", "in_general": "The crystal is relaxed with density functional theory in a plane-wave PAW code, using r²SCAN+D3, with spin. That is r²SCAN, a meta-GGA functional, with the D3(BJ) correction for dispersion forces. DFT starts from a learned potential's guess (PET-MAD or PET-OMat) where that lies near the starting structure, and from the starting structure too where the guess goes far. A few collinear magnetic orders are tried wherever a moment survives, and the relaxation keeps the starting symmetry unless such an order lowers it. All this is at 0 K, for perfectly ordered crystals, without zero-point energy, spin–orbit coupling or a Hubbard U. D3 adds an attraction between pairs of atoms, whose strength goes by their elements and their numbers of neighbours. It is used with Becke–Johnson damping and without its three-body term. D4 has one, but its pair terms differ too, since they depend on charges and have other fitted numbers. In the binding between layers, chains or molecules, that difference outweighed the triples in about half of 38 crystals that we compared. For some elements the pairs' strength can change abruptly with the number of neighbours, which put steps of up to 75 meV per atom in the energies of their measured crystals as we scaled the cells. Such steps turned up with Cr, Mn, Fe, Co, Ni, Ge, Mo, Tc, Ru, Pd, In, Sn, W, Re, Tl and Pb, though seldom with some of them."}, "values": {"volume_Å3_per_atom": 17.22, "density_g_per_cm3": 19.0, "formation_energy_eV_per_atom": 0.0, "band_gap_eV": 0.0, "magnetic_order": "none"}, "structure": {"cell": {"a": 4.099}, "sites": [["Au", "4a", 0, 0, 0]], "relaxed_in": "r²SCAN+D3", "starting_structure": "a measured one from the Crystallography Open Database", "before_relaxation": {"space_group": "Fm-3m", "cell": {"a": 4.072}, "sites": [["Au", "4a", 0, 0, 0]]}}, "measured": ["Measured at 293 K: a = 4.072 Å (Suh et al., Journal of Materials Science, 1988; COD 9013035). The relaxed volume is 2.0% larger."], "notes_on_the_results": {"notes": ["Relaxed Au: space group Fm-3m, 1 atom in the primitive cell, 17.22 Å³ per atom, 19.00 g/cm³", "Neighbours: Au has 12 Au at 2.90 Å [cuboctahedron].", "Formation energy: 0.000 eV per atom, from fcc Au (space group Fm-3m).", "Magnetism: no moments. No lower state came from starting with parallel spins.", "Band gap (r²SCAN+D3): none, so it is a metal. The density of states at the Fermi level, averaged over about 0.1 eV, is 0.27 per eV per atom."]}, "run_times": {"this_calculation": ["r²SCAN+D3 single point, 3 runs (1 atom): from 1 s (15×15×15 k-mesh, light settings) to 6 s (8×8×8 k-mesh, spin-polarised) on 4 vCPUs (Intel Xeon), summing to 10 s.", "r²SCAN+D3 relaxation, 2 runs (1 atom): 7 s (23×23×23 k-mesh, 4 steps) and 16 s (17×17×17 k-mesh, 6 steps) on 4 vCPUs (Intel Xeon).", "r²SCAN+D3 single point with band energies (1 atom, 14×14×14 k-mesh, bands at 376 k-points): 2 s on 4 vCPUs (Intel Xeon).", "s-dftd3, D3 dispersion energies at several volumes (1 atom): 1 s on 4 vCPUs (AMD EPYC).", "Together these used 2.4 vCPU-minutes."]}}